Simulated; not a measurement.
{"formula": "AgPaV2O8", "space_group": "P-3m1", "property": "spin–orbit splittings at the band edges", "method": {"name": "r²SCAN with spin–orbit coupling", "program": "dft", "known_error": "In our tests on 11 semiconductors with no atom heavier than tellurium, r²SCAN's split-off energies were typically 5% under the measured ones (in Carrier and Wei, arXiv:cond-mat/0403409), while its gaps are usually too narrow, and its spin splittings have had only one test against measurement (Sakano et al., arXiv:1205.3005)."}, "notes": ["The bands, and so the gap, were made self-consistent with spin–orbit coupling, with no atom moved.", "The crystal has an inversion, which with time reversal keeps every level twofold, so no band's spins are split.", "The remaining notes are on the crystal's structure and ground state.", "Few compounds of Pa have been made, so a missing competing phase is likelier than usual.", "Where empty 5f levels set the gap, that in r²SCAN can be far narrower than a hybrid functional's, and we haven't tested it against measurement.", "With spin–orbit coupling a gap in r²SCAN is usually too narrow, so it needn't be nearer the real one than the gap without."], "values": {"r²SCAN_gap_without_the_coupling_eV": 2.7, "r²SCAN_gap_with_the_coupling_eV": 2.57, "valence_top_at": "Γ", "conduction_bottom_at": "A", "valence_spin_splitting_meV": 0, "valence_spin_splitting_coefficient_α_eV_Å": 0, "conduction_spin_splitting_meV": 0, "conduction_spin_splitting_coefficient_α_eV_Å": 0}, "structure": {"cell": {"a": 5.829, "c": 6.519}, "sites": [["Ag", "1a", 0, 0, 0], ["Pa", "1b", 0, 0, 0.5], ["V", "2d", "1/3", "2/3", 0.206], ["O", "2d", "1/3", "2/3", 0.9607], ["O", "6i", 0.169, 0.831, 0.2958]], "relaxed_in": "r²SCAN", "starting_structure": "a calculated one from the Alexandria database"}, "ground_state": {"method": "r²SCAN", "program": "dft", "energy_above_hull_meV_per_atom": 41, "magnetic_order": "none"}, "notes_on_the_results": {"notes": ["Without the coupling, the conduction edge at A has three levels within 269 meV. With it, the second pair of levels there lies 80 meV higher than the first, and the third 434 meV higher. The closest fit to one threefold level has a split-off energy of 295 meV, with the reverse of the coupling's sign in p orbitals. That doesn't count as a value, since they may be unrelated f levels of Pa.", "Without the coupling, the valence edge isn't a threefold level that lies clear of the other bands, so it gets no split-off energy."]}, "run_times": {"this_property": ["r²SCAN+SOC single point with band energies (12 atoms, 4×4×4 k-mesh, with a search for the band edges over many further k-points): 14 s on 16 vCPUs (Intel Xeon)."]}}